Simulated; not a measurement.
{"formula": "La5PTe5", "space_group": "C2/m", "property": "electric field gradients and quadrupole couplings", "method": {"name": "r²SCAN+rVV10", "program": "dft", "known_error": "In our tests on 74 crystals, 83 quadrupole couplings of various elements lay typically 10% from the measured ones, and within 25% four times in five, though small ones can be far off."}, "notes": ["The gradients are for atoms at rest. Vzz is the tensor's principal value of largest size. A coupling is the size of eQVzz/h, for the isotope's tabulated quadrupole moment Q (Stone, IAEA, INDC(NDS)-0833, 2021). A site's number counts its element's sites in the structure's order.", "Spin–orbit coupling is left out, which can move the gradients at and beside Te. In our tests it moved some heavy elements' by next to nothing, and Bi's in Bi₂Se₃ by over half."], "caution": "Some of these results are doubtful; see the notes after them.", "structure": {"cell": {"a": 14.299, "b": 6.378, "c": 8.958, "beta": 108.67}, "sites": [["La", "2a", 0, 0, 0], ["La", "4i", 0.3437, 0, 0.682], ["La", "4i", 0.3446, 0, 0.1598], ["P", "2b", 0, 0.5, 0], ["Te", "2d", 0, 0.5, 0.5], ["Te", "4i", 0.1638, 0, 0.8253], ["Te", "4i", 0.1714, 0, 0.3356]], "relaxed_in": "r²SCAN+rVV10", "starting_structure": "a calculated one from the Alexandria database"}, "values": {"sites": {"La1": {"Vzz_1e21_V_per_m2": -1.2, "asymmetry": 0.21, "Vzz_axis": "along b (towards a neighbouring P)", "isotope": "139La", "quadrupole_coupling_size_MHz": 5.97, "highest_NQR_line_MHz": 1.27}, "La2": {"Vzz_1e21_V_per_m2": -1.83, "asymmetry": 0.29, "Vzz_axis": "along its bonds to P and Te", "isotope": "139La", "quadrupole_coupling_size_MHz": 9.12, "highest_NQR_line_MHz": 1.94}, "La3": {"Vzz_1e21_V_per_m2": 2.89, "asymmetry": 0.68, "Vzz_axis": "along b (towards a neighbouring Te)", "isotope": "139La", "quadrupole_coupling_size_MHz": 14.4, "highest_NQR_line_MHz": 2.93}, "P": {"Vzz_1e21_V_per_m2": 1.99, "asymmetry": 0.07}, "Te1": {"Vzz_1e21_V_per_m2": -2.18, "asymmetry": 0.94}, "Te2": {"Vzz_1e21_V_per_m2": -0.91, "asymmetry": 0.12}, "Te3": {"Vzz_1e21_V_per_m2": -1.59, "asymmetry": 0.86}}}, "ground_state": {"method": "r²SCAN+rVV10", "program": "dft", "energy_above_hull_meV_per_atom": 49, "magnetic_order": "none"}, "notes_on_the_results": {"notes": ["At La1, a coarser mesh of k-points changes the gradient by 8%.", "At La2, a coarser mesh of k-points changes the gradient by 5%.", "At P, Te1, Te2 and Te3, a coarser mesh of k-points may change the gradient by up to a quarter, or by 0.04 × 10²¹ V/m² where it is small.", "Where the asymmetry is near 1, Vzz's sign and axis say little."]}, "run_times": {"this_property": ["r²SCAN+rVV10 single point with electric field gradients, 2 runs (11 atoms): 30 s (480 k-points) and 31 s (240 k-points) on 16 vCPUs (AMD EPYC)."]}}